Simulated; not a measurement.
{"formula": "Ba3NbO6", "space_group": "P1", "property": "surface energy and band edges", "of": {"face": "(1 0 1)", "terminations": ["half a plane of O, with O at 1.63 Å and 2 Ba at 2.02 Å beneath it as cut", "half a plane of O, with O at 0.18 Å and BaNbO at 0.32 Å beneath it as cut"]}, "method": {"name": "r²SCAN on a slab", "program": "dft"}, "notes": ["Those differ slightly, which adds to the error of any difference between the runs, and can by itself fail a check.", "The cut leaves half of one plane on each side, and a face that ends in a whole plane can have very different values.", "The cut breaks 14.0 Ba–O (2.57 to 3.35 Å) and 3.8 Nb–O (1.98 to 2.15 Å) bonds per nm², for the two new faces together.", "The slab's two sides differ, so its energy and stress are their means, and any pair of numbers is in the order of the terminations.", "The slab is bare and stoichiometric. A learned potential (PET-OMat) chose its cut.", "The remaining notes are on the crystal's structure and ground state.", "Where the moments lie on non-metals, the gap in r²SCAN can be far narrower than a hybrid functional's.", "r²SCAN can choose the wrong magnetic order, or give one to a crystal that really has none."], "caution": "Some of these results are doubtful; see the notes after them.", "values": {"mean_surface_energy_J_per_m2": null, "ionisation_energy_eV": null, "electron_affinity_eV": null}, "structure": {"cell": {"a": 6.105, "b": 6.125, "c": 6.422, "alpha": 61.35, "beta": 61.5, "gamma": 61.22}, "sites": [["Ba", "1a", 0, 0, 0], ["Ba", "1a", 0.2155, 0.2688, 0.2811], ["Ba", "1a", 0.4578, 0.5027, 0.5597], ["Nb", "1a", 0.7297, 0.7628, 0.754], ["O", "1a", 0.4335, 0.9141, 0.6162], ["O", "1a", 0.4518, 0.6162, 0.1041], ["O", "1a", 0.5121, 0.0171, 0.9593], ["O", "1a", 0.8624, 0.4571, 0.6536], ["O", "1a", 0.9048, -0.0029, 0.4729], ["O", "1a", 0.9976, 0.594, 0.9234]], "relaxed_in": "r²SCAN", "starting_structure": "a calculated one from the Alexandria database", "slab": {"atoms": 100, "thickness_A": 22.3, "surface_cell": {"a": 6.41, "b": 12.25, "gamma": 91.3}}}, "ground_state": {"method": "r²SCAN", "program": "dft", "energy_above_hull_meV_per_atom": 93, "magnetic_order": "ferromagnetic", "kind_of_order_is_decided_in_this_method": false}, "notes_on_the_results": {"notes": ["As cut, the slab has an electric field inside, from a polar cut or from charge that passes between its sides, and it wasn't relaxed. Another termination of this face needn't have one. Such a field tilts a slab's levels, and makes its energy depend on its thickness. So its figures are unreliable, and none is given as a value.", "The remaining notes are on the crystal's structure and ground state.", "The magnetic order is undecided, since the lowest states are too close to rank with confidence.", "The gap depends on the order: in r²SCAN and on the same k-points, another state, with opposed spins and no net moment, has a gap that is 0.05 eV wider."], "on_the_method": {"known_error": "None applies, since it gives no value."}}, "run_times": {"this_property": ["The learned potential PET-OMat, first guess at the structure, which DFT may not use (10 atoms): 11 s on 4 vCPUs (AMD EPYC).", "The learned potential PET-OMat, screening and relaxations of candidate slabs, 6 runs (at most 96 atoms): from 81 s (1 face) to 4.4 min (12 faces) on 16 vCPUs, summing to 13 min.", "r²SCAN single point, 35 runs (spin-polarised): from 9 s (20 atoms, 40 k-points) to 19 min (80 atoms, 54 k-points, cell with vacuum) on 16 vCPUs, summing to 2.4 h.", "r²SCAN single point, 3 runs (spin-polarised, cell with vacuum): from 13 min (100 atoms, 45 k-points) to 19 min (120 atoms, 35 k-points) on 32 vCPUs (AMD EPYC), summing to 47 min.", "r²SCAN single point, 3 runs (10 atoms, 80 k-points, spin-polarised): 24 to 27 s each on 4 vCPUs (AMD EPYC), summing to 75 s.", "r²SCAN relaxation in a fixed cell, 7 runs (spin-polarised, cell with vacuum): from 65 s (40 atoms, 6 k-points, 8 steps) to 21 min (100 atoms, 8 k-points, 25 steps) on 16 vCPUs (AMD EPYC), summing to 59 min.", "r²SCAN single point, 2 runs (spin-polarised): 4 s (20 atoms, 120 k-points) and 6 s (10 atoms, 1,323 k-points) on one H100 GPU.", "r²SCAN single point with band energies, 3 runs (spin-polarised, cell with vacuum): from 10 min (120 atoms, 12 k-points, bands at 17 k-points) to 12 min (60 atoms, 63 k-points, bands at 20 k-points) on 16 vCPUs (AMD EPYC), summing to 34 min.", "r²SCAN single point with band energies (10 atoms, 48 k-points, bands at 1 k-point, spin-polarised): 22 s on 4 vCPUs (AMD EPYC).", "HSE06 single point with band energies (10 atoms, 48 k-points, bands at 7 k-points, spin-polarised): 3.0 min on 16 vCPUs (AMD EPYC).", "HSE06 single point (40 atoms, 12 k-points, spin-polarised, cell with vacuum): 5.9 min on 16 vCPUs (AMD EPYC).", "r²SCAN single point, 2 runs (40 atoms, spin-polarised, cell with vacuum): 2.9 min (16 k-points) and 14 min (81 k-points) on 16 vCPUs (AMD EPYC).", "Together these used 99 vCPU-hours and 10 s of an H100.", "These runs were for 10 cuts of its faces together."]}}